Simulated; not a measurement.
{"formula": "IrAsP", "space_group": "P2_1", "property": "spin–orbit splittings at the band edges", "method": {"name": "r²SCAN with spin–orbit coupling", "program": "dft", "known_error": "In our tests on 11 semiconductors with no atom heavier than tellurium, r²SCAN's split-off energies were typically 5% under the measured ones (in Carrier and Wei, arXiv:cond-mat/0403409), while its gaps are usually too narrow, and its spin splittings have had only one test against measurement (Sakano et al., arXiv:1205.3005)."}, "notes": ["The bands, and so the gap, were made self-consistent with spin–orbit coupling, with no atom moved.", "Coordinates of k are in the reciprocal axes of the conventional cell."], "structure": {"cell": {"a": 5.934, "b": 5.947, "c": 6.034, "beta": 112.25}, "sites": [["Ir", "2a", 0.2196, 0, 0.4676], ["Ir", "2a", 0.2365, 0.5015, 0.9501], ["As", "2a", 0.1643, 0.8801, 0.0631], ["As", "2a", 0.3416, 0.3832, 0.3805], ["P", "2a", 0.162, 0.6332, 0.5663], ["P", "2a", 0.3464, 0.1274, 0.8761]], "relaxed_in": "r²SCAN", "starting_structure": "a calculated one from the Alexandria database"}, "values": {"r²SCAN_gap_without_the_coupling_eV": 0.81, "r²SCAN_gap_with_the_coupling_eV": 0.79, "valence_top_at": "near k = (0.39, 0.49, −0.55)", "conduction_bottom_at": "Γ", "valence_spin_splitting_meV": 7, "conduction_spin_splitting_meV": 0, "conduction_spin_splitting_coefficient_α_eV_Å": 0.08}, "ground_state": {"method": "r²SCAN", "program": "dft", "energy_above_hull_meV_per_atom": 37, "magnetic_order": "none"}, "notes_on_the_results": {"notes": ["Without the coupling, neither edge is a threefold level that lies clear of the other bands, so no split-off energy is given.", "Spins at the valence edge: the band's two branches lie 7.1 meV apart. The edge lies 0.160 Å⁻¹ from the zone-boundary point k = (0.5, 0.5, −0.5), where time reversal makes them meet, and 40 meV higher than the band there. That is more than the splitting, so the edge has been moved by something else, and no linear coefficient describes it. Close to that point the band's branches part by 2αk, with α of 0.28 eV Å along [0 1 0] and next to nothing across it, which doesn't count as the edge's.", "Spins at the conduction edge: the band's two branches lie within 1 meV of each other. Near Γ they part by 2αk, with a linear coefficient α of 0.08 eV Å roughly along [2 0 3] and under 0.05 across it. The spins mix Rashba's pattern with a radial one. Their component along any one axis makes up at most 81% of their squared length, with each direction of k weighted by its splitting squared. Rashba's pattern makes up 16% of the spins' squared length, with the same weights.", "The remaining notes are on the crystal's structure and ground state.", "The crystal lies 37 meV per atom above another structure of this formula, one from Alexandria in space group P2_1/c.", "At its size, the gap in r²SCAN is typically 20 to 40% too narrow, by our tests, and can be under half the real one."]}, "run_times": {"this_property": ["r²SCAN+SOC single point with band energies (12 atoms, 72 k-points, with a search for the band edges over many further k-points): 53 s on 16 vCPUs (AMD EPYC)."]}}